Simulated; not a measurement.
{"formula": "Cu3Au", "space_group": "Pm-3m", "property": "relaxed structure and ground state", "method": {"name": "SCAN", "program": "VASP 6.6.1", "in_general": "The crystal is relaxed with density functional theory in VASP, a plane-wave PAW code, using SCAN, a meta-GGA functional, with spin. DFT starts from a learned potential's guess (PET-MAD or PET-OMat) where that lies near the starting structure, and from the starting structure too where the guess goes far. A few collinear magnetic orders are tried wherever a moment survives, and the relaxation keeps the starting symmetry unless such an order lowers it. All this is at 0 K, for perfectly ordered crystals, without zero-point energy, spin–orbit coupling, a Hubbard U or long-range dispersion forces. VASP gives the energies, forces and stresses, and our own optimiser moves the atoms and the cell, with the stress corrected for the finite cutoff.", "caveats": ["It also exists as a random alloy. This is the ordered form, which has the same cubic axes."]}, "values": {"volume_Å3_per_atom": 12.8, "density_g_per_cm3": 12.57, "formation_energy_eV_per_atom": -0.087, "band_gap_eV": 0.0, "magnetic_order": "none"}, "structure": {"cell": {"a": 3.713}, "sites": [["Cu", "3c", 0, 0.5, 0.5], ["Au", "1a", 0, 0, 0]], "relaxed_in": "SCAN", "starting_structure": "a measured one from the Crystallography Open Database", "before_relaxation": {"space_group": "Pm-3m", "cell": {"a": 3.74}, "sites": [["Cu", "3c", 0, 0.5, 0.5], ["Au", "1a", 0, 0, 0]]}}, "measured": ["Measured at an unlisted temperature: a = 3.740 Å (Crystal Structures, page 89, 1973; COD 9013496). The relaxed volume is 2.1% smaller."], "notes_on_the_results": {"notes": ["Relaxed Cu₃Au: space group Pm-3m, 4 atoms in the primitive cell, 12.80 Å³ per atom, 12.57 g/cm³", "Neighbours: Cu has 8 Cu at 2.63 Å and 4 Au at 2.63 Å [cuboctahedron]. Au has 12 Cu at 2.63 Å [cuboctahedron]. The shortest Au–Au distance is 3.71 Å.", "Formation energy: −0.087 eV per atom, from fcc Cu (space group Fm-3m) and fcc Au (space group Fm-3m).", "Magnetism: no moments. No lower state came from starting with parallel spins.", "Band gap (SCAN): none, so it is a metal. The density of states at the Fermi level, averaged over about 0.1 eV, is 0.25 per eV per atom."]}, "run_times": {"this_calculation": ["VASP, SCAN single point, 3 runs (4 atoms, light settings): from 53 s (500 k-points) to 1.9 min (500 k-points, spin-polarised) on 4 vCPUs (AMD EPYC), summing to 4.0 min.", "The learned potential PET-OMat, finite-difference Hessian to precondition DFT's relaxation, 2 runs (4 atoms): 9 to 13 s each on 4 vCPUs.", "VASP, SCAN relaxation (4 atoms, 500 k-points, 3 steps): 4.9 min on 4 vCPUs (AMD EPYC).", "VASP, SCAN relaxation (4 atoms, 2,000 k-points, 3 steps): 3.7 min on 16 vCPUs (AMD EPYC).", "VASP, SCAN single point with band energies (4 atoms, 864 k-points, bands at 85 k-points): 4.6 min on 4 vCPUs (AMD EPYC).", "Together these used 1.9 vCPU-hours."]}}